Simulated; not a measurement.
{"formula": "Ba2CaIn2P4", "space_group": "C2/m", "property": "spin–orbit splittings at the band edges", "method": {"name": "r²SCAN with spin–orbit coupling", "program": "dft", "known_error": "In our tests on 11 semiconductors with no atom heavier than tellurium, r²SCAN's split-off energies were typically 5% under the measured ones (in Carrier and Wei, arXiv:cond-mat/0403409), while its gaps are usually too narrow, and its spin splittings have had only one test against measurement (Sakano et al., arXiv:1205.3005)."}, "notes": ["The bands, and so the gap, were made self-consistent with spin–orbit coupling, with no atom moved.", "The crystal has an inversion, which with time reversal keeps every level twofold, so no band's spins are split.", "Coordinates of k are in the reciprocal axes of the conventional cell."], "caution": "The crystal's structure or ground state is in some doubt; see the notes after the results.", "structure": {"cell": {"a": 16.009, "b": 4.176, "c": 7.614, "beta": 108.73}, "sites": [["Ba", "4i", 0.1219, 0, 0.5464], ["Ca", "2a", 0, 0, 0], ["In", "4i", 0.3339, 0, 0.0098], ["P", "4i", 0.2141, 0, 0.2025], ["P", "4i", 0.4807, 0, 0.254]], "relaxed_in": "r²SCAN+rVV10", "starting_structure": "a calculated one from the Alexandria database"}, "values": {"r²SCAN_gap_without_the_coupling_eV": 0.79, "r²SCAN_gap_with_the_coupling_eV": 0.79, "valence_top_at": "near k = (0.98, 0.1, 0)", "conduction_bottom_at": "zone-boundary point k = (1, 0, 0)", "valence_spin_splitting_meV": 0, "valence_spin_splitting_coefficient_α_eV_Å": 0, "conduction_spin_splitting_meV": 0, "conduction_spin_splitting_coefficient_α_eV_Å": 0}, "ground_state": {"method": "r²SCAN+rVV10", "program": "dft", "energy_above_hull_meV_per_atom": 12, "magnetic_order": "none"}, "notes_on_the_results": {"notes": ["Without the coupling, neither edge is a threefold level that lies clear of the other bands, so no split-off energy is given.", "The remaining notes are on the crystal's structure and ground state.", "At its size, the gap in r²SCAN+rVV10 is typically 20 to 40% too narrow, by our tests, and can be under half the real one."]}, "run_times": {"this_property": ["r²SCAN single point, 2 runs (9 atoms): 9 s (36 k-points) and 14 s (160 k-points) on 4 vCPUs (AMD EPYC).", "r²SCAN single point with band energies (9 atoms, 96 k-points, bands at 178 k-points): 11 s on 16 vCPUs (AMD EPYC).", "r²SCAN single point with band energies, 2 runs (9 atoms, 96 k-points): 13 s (bands at 26 k-points) and 14 s (bands at 25 k-points) on 4 vCPUs (AMD EPYC).", "r²SCAN+SOC single point with band energies (9 atoms, 80 k-points, with a search for the band edges over many further k-points): 15 s on 16 vCPUs (AMD EPYC).", "Together these used 10 vCPU-minutes."]}}